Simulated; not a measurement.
{"formula": "CaCoF4", "space_group": "I4_1/a", "property": "Bader charges", "method": {"name": "r²SCAN+U (U = 2.3 eV on Co), with Bader's analysis of the density", "program": "our DFT code", "known_error": "In our tests on over 100 crystals, our DFT code's and VASP's mean charges of an element differed by 0.01 e in the median, and by about 0.3 e at most, in perchlorates, where our DFT code's match a calculation with all the electrons."}, "notes": ["A Bader charge is not an oxidation state: in a salt it's usually smaller, and in an alloy it also counts how the atoms share the space.", "Our own script averages the atoms' charges, and gives any maximum of the density on a bond between two like atoms of a non-metal or metalloid to those atoms.", "The remaining notes are on the crystal's structure and ground state.", "In our tests on five chlorides and bromides, the gap in r²SCAN with a U was up to 1.5 eV too narrow. We have tested no fluoride, whose gap may be several eV too narrow.", "r²SCAN+U can choose the wrong magnetic order, or give one to a crystal that really has none."], "values": {"mean_charges_e": {"Ca": 1.7, "Co": 1.54, "F": -0.81}, "mean_basin_volumes_Å3": {"Ca": 11.1, "Co": 10.1, "F": 13.5}}, "structure": {"origin_choice": 2, "cell": {"a": 5.26, "c": 10.854}, "sites": [["Ca", "4a", 0, 0.25, 0.125], ["Co", "4b", 0, 0.25, 0.625], ["F", "16f", 0.1942, 0.001, 0.2787]], "relaxed_in": "r²SCAN+U (U = 2.3 eV on Co)", "starting_structure": "a calculated one from the Alexandria database"}, "ground_state": {"method": "r²SCAN+U", "program": "our DFT code", "energy_above_hull_meV_per_atom": 25, "magnetic_order": "antiferromagnetic"}, "run_times": {"this_property": ["Our DFT code, r²SCAN+U single point with Bader charges (12 atoms, 245 k-points, spin-polarised): 73 s on 4 vCPUs (AMD EPYC)."]}}